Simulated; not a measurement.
{"film": "ZrSi2", "face": "ZrSi₂(021)", "precursor": "ZrCl4", "co_reactants": ["SiHCl3", "H2"], "about": "A calculated cycle of thermal atomic layer deposition (ALD), in growth on one face of the film itself, so it says nothing of nucleation on another material. Its values are calculated, and use a measurement only where they say so. The precursor and the process may never have been tried, and volatility wasn't calculated. * marks an adsorbed species, (g) a gas and (s) a solid. Formulas show which atoms are joined, and no multiple bonds.", "caveat": "In rev-vdW-DF2's tests of this slab with Cl, CO and an adatom, a finer k-mesh than the energies' moved an energy of adsorption by up to 0.02 eV (1.3%), a wider cell (where the site was the same) by 0.03 eV (2.3%), and more held layers by 0.10 eV (7.1%), where the percentages are of those energies' mean size. By rev-vdW-DF2's static energies this ending would take up more Si even at the film's Si-poor limit, so a lone fragment here binds to a face that would probably be partly covered.", "series": ["Thermal ALD on ZrSi₂(021) with SiHCl3 and then H2, in which the metal's precursor changes", "Thermal ALD on ZrSi₂(021) from ZrCl4, in which the co-reactant changes", "Thermal ALD from ZrCl4 and SiHCl3 and then H2, in which the film or its face changes"], "conditions": "ZrCl4 at 10 Pa for 2 s, then SiHCl3 at 100 Pa for 10 s, then H2 at 100 Pa for 10 s, each followed by 5 s in vacuum.", "method": {"slab": "The slab was cut from the crystal at rev-vdW-DF2's lattice (a = 3.698, b = 14.789, c = 3.674 Å), and is 8.9 Å thick, with its lowest 56% of atoms held and Si outermost. In rev-vdW-DF2 it had the lowest surface energy, by only 2.8%, of 36 endings of 9 low-index faces that aren't polar, each in its smallest cell, at chemical potentials midway between those of the film's equilibria with its two neighbouring solids.", "dft": "Plane-wave PAW DFT in our DFT code. Each adsorbed fragment and each step was calculated alone on a slab about 11 to 14 Å wide. Learned potentials proposed poses and paths, and rev-vdW-DF2 gave the structures and the adsorbates' harmonic vibrations. r²SCAN+rVV10, optB88-vdW and RPBE are single points on those. optB88-vdW is close kin to rev-vdW-DF2, so their agreement shows little. RPBE has no dispersion, and can leave a molecule unbound on those structures, which acts as a false barrier to its landing, so its kinetics means little for bulky precursors.", "network": "The steps were listed by rule: the loss of each ligand, the scissions of small fragments, chosen transfers of H and of ligands, and the ways to volatile products. A step outside that list may be faster. A metal complex or silane that any of our cycles doses is taken only in the pose in which it lands, even where a step makes it on the face. Some have a form that is lower by 0.2 to about 2 eV, so such a step can be far too slow.", "rates": "Harmonic transition-state theory, on the adsorbates' own modes less a saddle's lowest, with those under 50 cm⁻¹ raised to that, and ideal gases with their full entropy. There's no tunnelling, and equivalent paths count once. Diffusion and a molecule's landing in its adsorbed state are assumed to have no barrier. An atom joins or leaves a solid, with no barrier, as a bare adatom. On a flat face a lone one usually lies well above the solid, so the last ligand may leave more easily at a real step or island. A metal atom can also do so with one of the face's O, as at a kink, and in a further run with one halogen. Either can give etching, which may or may not be real. Where DFT's layers of a compound film's own elements, or of Al or Zn, gather into islands, atoms also pass straight between those and the solids, which can speed etching as well as growth, though a step's values are a lone adatom's. Other atoms first have to leave theirs.", "simulation": "Our own mean-field rate equations, with 15 sites a nm² and nothing fitted to measurements, ran from the clean face for up to 100 cycles. Residues can go on building up for thousands, so even a growth that isn't marked as still changing may later fall, or stop. By-products never return, one with a metal, Si or B but no C or H leaves no faster than its vapour pressure in that functional allows (where it isn't also a reactant, and the calculated solids and 100 Pa of O2 can make it up; RPBE's is often many powers of ten above the others', and can give false etching), and the face keeps its structure. In a cycle, residues stay on top and block the face, and a solid that their chemical potentials favour is only noted. The precursor was also run by itself, on the steps that all its cycles on this face share, and once more with its metal's carbides, nitrides, oxides and phosphides free to grow and one atomic layer of the film within reach. Any carbon of its own can also become graphite, with no barrier, in a third such run, and in no other. In those three its own O, and its N except on a nitride, are crowded as its other fragments are. No other solid has a surface of its own, so the model can miss the growth of an oxide that ends a real window. The cycles ended sooner only where they repeated exactly, or were very slow to integrate. Any others are marked as still changing if their deposit varied by over 5% plus 0.005 atoms a nm² in the last 30, unless they swing. A swing's mean can depend on the time steps. The metal and each calculated compound of the film's two elements can grow, with no barrier to nucleation or to mixing, though a bare metal atom reaches a compound only through its pure solid, and one atomic layer of the earlier film can react in each cycle, or in the whole of a reactant's run by itself. Many windows rest on that depth. Si or B that nothing takes up stays adsorbed, so its dose limits itself by assumption. Bare foreign adatoms that are under 1e-20 a site name no solid, unless the face also holds islands of them, or bare carbon chains.", "crowding": "A fragment's binding weakens as in DFT's layers of it, or of one with the same two or more atoms other than H, and steeply beyond the densest, which a small cell can make too sharp for a large ligand. Any other, and NH3, is raised by the layer's spreading pressure times its van der Waals footprint, and if it's volatile by at most its binding. Any attraction in DFT's layers is left out, unless single atoms gather into islands. A gas with a calculated vapour pressure counts as volatile above 1e-4 Pa, a sharp switch that can itself start or stop the growth. Only this cycle's own layers lend their curves, so another cycle on this face may crowd the same fragment differently. A molecule that may lie on top of the layer takes almost no room, so one that evaporates slowly can pile up past a layer. A metal complex's saddle is raised as its reactants are, and any other by the mean of its two sides. There are no hydrogen bonds between unlike species, so NH3 and H2O are hindered too much. In 5678 of our rev-vdW-DF2 calculations of a fragment or a saddle in a layer of another, made after this rule was chosen, the mean rise was 0.52 eV, and 0.80 eV by this rule, whose mean error was 0.50 eV (77% of the rises' mean size). 40% of those layers were of O, CO, Cl or F, and 75% on pure metals. A full layer can jam, since a step's products need their whole size in it, which can give a false lack of growth. Growth can be very sensitive to those sizes: making one residue 7% smaller cut one cycle's a hundredfold, and giving fragments that differ only in H their own sizes, in place of one, moved some onsets by over 200 K, in several functionals alike. The model also assumes that H crowds only H, that bare metal atoms crowd only each other, that a co-reactant's own O, N, halogen, Si, B, Al or Zn species crowd only each other (but for O beside a halide or oxide precursor), and that all the rest crowd each other. In DFT's layers those groups do crowd each other. The assumption stands in for a real layer's defects and for reactions on top of it, so the groups' amounts can add up to more than a real face holds. One further run has a single group."}, "checks_against_measurements": ["This model missed our pass mark against published processes (70% of each outcome right, and temperatures within 50 K, better than guessing their median and 75% in order). So did an earlier version, whose cases guided its changes. It ran at its own doses, on flat faces, and is fitted to no case, but wasn't built blind to any. Growth counted, self-limited or not, at any temperature that the paper tried, unless one foreign solid stayed favoured. The figures are rev-vdW-DF2's. Its new cases are too few for a pass. Of 6 processes that grew the metal, it grew it in 3, but all of those are just old cases with one more dose. In 6 that grew an oxide or a nitride, it grew no metal, but nothing else either. For 7 precursors, its temperatures of decomposition were a mean 219 K from the published ones (42% of the absolute temperature; +162 K with its sign), or 120 K (23%; +40 K) if their carbon can become graphite, against 85 K for guessing their median. Many of the published ones are only upper bounds, and one is disputed. On the old cases, which are no test of the changes, it grew the metal in 19 of the 24 that did (RPBE in 4, and rev-vdW-DF2 in 2 if every adsorbate crowds every other), and wrongly in 3 of the 11 that didn't. It was off by 78 K (16%; +58 K) in 18 lowest reported temperatures of growth, against 47 K for guessing, and by 267 K (50%; +255 K) in 8 of decomposition, or 126 K (24%; +37 K) with graphite, against 86 K. Temperatures outside 50 to 650 °C count as those ends, and without graphite 9 of the 15 precursors didn't decompose below 650 °C. Most of the processes that grew the metal burn the ligands of Ru, Rh or Ir, and none confirms the model's growth from a chloride, or of a silicide or an aluminide.", "The model also missed our pass mark on published processes for Co, Cu, Ni, Pt, W and four nitrides, with no silicide or aluminide among them. They were listed beforehand, but the model was then changed after runs on closely related cycles, and a few weren't calculated. In rev-vdW-DF2 it grew the metal in 13 of 15 that did (7 if every adsorbate crowds every other, and 4 in RPBE), though two of those were only a Cu precursor's own decomposition. The count stayed at 13 until more of nitrogen's steps were added, which made it 14, but that came after these results had been seen, so the gain is no test. It grew the metal in just 2 of 12 more that had been set aside as poorer tests. It grew a conducting nitride in 2 of 10 that did, and only from 450 °C. Of 28 that gave an oxide, another nitride or nothing, it wrongly grew the conductor in 11 (4 with that crowding), and nothing in 14. With O₂ or O₃ as the only co-reactant, all 12 processes of Co, Cu, Ni and W really gave oxides, but it gave the metal in 7. It was off by a mean 122 K (23% of the absolute temperature; +89 K with its sign) in 11 lowest reported temperatures of growth, most of all on the nitrides, against 79 K for guessing their median. In 11 temperatures of decomposition, many only bounds and none on Cu or Ni, it was off by 264 K (51%; +264 K), or 135 K (26%; +84 K) with graphite, against 66 K. Those figures count as 650 °C the 2 that didn't grow below that, and the 7 that didn't decompose (1 with graphite).", "Against the tabulated enthalpies of 26 whole reactions of 12 precursors (halides, carbonyls and RuO₄), for each molecule of precursor, the mean absolute error was 1.57 eV (47% of the mean size) in rev-vdW-DF2, 1.59 (47%) in r²SCAN+rVV10, 1.94 (57%) in optB88-vdW and 1.76 (52%) in RPBE. Every one was too far uphill in every method, so the methods' spread doesn't show this error. VASP repeated three of them in all but RPBE, and was a further 0.05 to 0.36 eV uphill (2% to 13% of the error). In rev-vdW-DF2, 93 differences between them of over 0.3 eV (5.1 on average) were 15% off, and 95% had the right sign. So rev-vdW-DF2 missed our pass mark (0.5 eV and 15%). For 3 that burn two precursors' ligands, the mean absolute error was 5.53 eV (8.9% of the mean size) in rev-vdW-DF2, 4.46 (7.1%) in r²SCAN+rVV10, 5.67 (9.1%) in optB88-vdW and 4.88 (7.8%) in RPBE. So rev-vdW-DF2 missed our pass mark (the same).", "Against 15 barriers of small molecules on Ru, Rh, Ir and NiAl, derived from measurements (three are those of functionals that match molecular beams, one of them RPBE), the mean absolute error was 0.41 eV (46% of the mean size) in rev-vdW-DF2, 0.50 (55%) in r²SCAN+rVV10, 0.35 (39%) in optB88-vdW and 0.16 (18%) in RPBE. On average rev-vdW-DF2 put the 7 from the gas 0.56 eV (77%) too low, the 5 splittings on the surface 0.29 eV (31%) too low and the 3 recombinations 0.28 eV (22%) too high. In rev-vdW-DF2, 29 differences between them of over 0.2 eV (0.87 on average) were 58% off, and 86% had the right sign. So rev-vdW-DF2 missed our pass mark (0.2 eV and 25%, with differences under 50% off and 85% right in sign). RPBE met it. Trends between faces are barely tested. No measured case had a halogen, a precursor or a large ligand, or was on Mo or a silicide.", "Against 9 binding energies of H, O and small molecules on Ru, Rh and Ir, derived from measurements, the mean absolute error was 0.33 eV (29% of the mean size) in rev-vdW-DF2, 0.49 (43%) in r²SCAN+rVV10, 0.33 (29%) in optB88-vdW and 0.29 (25%) in RPBE. In rev-vdW-DF2, all of them were too strong. RPBE's error is mostly that of NH₃ and two alkanes, which it binds too weakly or not at all. In rev-vdW-DF2, 7 differences between them of over 0.2 eV (0.61 on average) were 25% off, and 100% had the right sign. So rev-vdW-DF2 missed our pass mark (0.2 eV and 25%, with differences under 50% off and 85% right in sign). Trends between faces are barely tested. No measured case had a halogen, a precursor or a large ligand, or was on Mo or a compound."], "this_network": {"fragments": 25, "steps": {"with a saddle": 32, "with no saddle on their lowest proposed path": 1, "dropped, since a fragment of theirs falls apart by itself": 1}, "layers": 7}, "how_steps_are_given": "Each functional's list is the reaction energy and the barrier (electronic, in eV), and log10 of the rate constant per second at 200, 300 and 400 °C. All are for the bare face, and count from reactants that lie apart, so crowding changes them. A rate is the constant times each reactant's coverage, and a landing's is for one site at its dose's pressure. The bonds and the prefactor are rev-vdW-DF2's, and the prefactor goes with the electronic barrier at 300 °C. The lists of fastest steps rank only scissions, chosen transfers and desorption, and not additions or most other reverse steps, which may be faster.", "cycle": {"simulation": "rev-vdW-DF2's at 400 °C", "outcome": "etching; a dose converts or removes nearly all of the main solid within reach, so the amounts may depend on that assumed depth", "route": "A closed route for one unit of film, which doesn't run at any useful rate. It's pieced together from the commonest steps in any of that simulation's cycles, with a preference for taking up a co-reactant and for ordinary by-products. On balance this route takes up no H2.", "net": {"reaction": "ZrCl4(g) + 6 SiHCl3(g) → ZrSi2(s) + 4 SiCl4(g) + 6 HCl(g)", "electronic energy, and free energy at 200, 300 and 400 °C with each gas at 1 bar, in eV": {"rev-vdW-DF2": [4.95, 3.5, 3.22, 2.93], "r²SCAN+rVV10": [5.32, 3.87, 3.59, 3.31], "optB88-vdW": [5.6, 4.15, 3.87, 3.58], "RPBE": [5.45, 4.0, 3.71, 3.43]}, "agreement": "The functionals agree on the sign at 300 °C, where they differ by up to 0.65 eV, or 18% of its mean size."}, "doses": [{"dose": "ZrCl4", "sum": "ZrSi2(s) + ZrCl4(g) → 2 ZrSi(s) + 4 Cl*", "steps": [{"step": "ZrCl4(g) → ZrCl4*", "rev-vdW-DF2": [-1.64, 0.0, 3.7, 3.7, 3.6], "r²SCAN+rVV10": [-1.64, 0.0, 3.7, 3.7, 3.6], "optB88-vdW": [-1.61, 0.0, 3.7, 3.7, 3.6], "RPBE": [0.02, 0.02, -1.9, -1.7, -1.4]}, {"step": "ZrCl4* → ZrCl3* + Cl*", "rev-vdW-DF2": [-0.67, 0.21, 11.1, 11.5, 11.8], "r²SCAN+rVV10": [-0.8, 0.05, 12.8, 12.9, 13.0], "optB88-vdW": [-0.62, 0.15, 11.8, 12.1, 12.3], "RPBE": [-0.74, 0.0, 13.0, 13.1, 13.1], "bonds_at_the_saddle": "Zr–Cl 3.19 Å", "log10_prefactor": 13.4}, {"step": "ZrCl3* → ZrCl2* + Cl*", "rev-vdW-DF2": [0.0, 0.9, 3.2, 4.9, 6.0], "r²SCAN+rVV10": [-0.05, 1.02, 1.9, 3.8, 5.1], "optB88-vdW": [0.07, 0.94, 2.7, 4.5, 5.7], "RPBE": [-0.04, 0.94, 2.7, 4.5, 5.7], "bonds_at_the_saddle": "Zr–Cl 3.36 Å", "log10_prefactor": 12.8}, {"step": "ZrCl2* → ZrCl* + Cl*", "rev-vdW-DF2": [0.06, 0.86, 3.7, 5.3, 6.4], "r²SCAN+rVV10": [0.02, 0.89, 3.4, 5.0, 6.2], "optB88-vdW": [0.09, 0.85, 3.8, 5.4, 6.5], "RPBE": [0.01, 0.6, 6.4, 7.5, 8.3], "bonds_at_the_saddle": "Zr–Cl 3.57 Å", "log10_prefactor": 12.8}, {"step": "ZrCl* → Zr* + Cl*", "rev-vdW-DF2": [0.65, 1.32, -1.9, 0.5, 2.3], "r²SCAN+rVV10": [0.66, 1.5, -3.7, -1.0, 1.0], "optB88-vdW": [0.72, 1.37, -2.4, 0.1, 1.9], "RPBE": [0.89, 1.64, -5.3, -2.2, -0.1], "bonds_at_the_saddle": "Zr–Cl 3.28 Å", "log10_prefactor": 12.2}, {"step": "Zr* → Zr(s)", "reaction_energy_eV": {"rev-vdW-DF2": 0.42, "r²SCAN+rVV10": 0.54, "optB88-vdW": 0.37, "RPBE": 0.44}}, {"step": "ZrSi2(s) → ZrSi(s) + Si*", "reaction_energy_eV": {"rev-vdW-DF2": -0.1, "r²SCAN+rVV10": -0.19, "optB88-vdW": -0.13, "RPBE": -0.17}}, {"step": "Zr(s) + Si* → ZrSi(s)", "reaction_energy_eV": {"rev-vdW-DF2": -1.66, "r²SCAN+rVV10": -1.79, "optB88-vdW": -1.59, "RPBE": -1.61}}]}, {"dose": "SiHCl3", "sum": "2 ZrSi(s) + 6 SiHCl3(g) + 4 Cl* → 2 ZrSi2(s) + 4 SiCl4(g) + 6 HCl(g)", "steps": [{"step": "SiHCl3(g) → SiHCl3*", "times": "6", "rev-vdW-DF2": [-0.39, 0.0, 4.8, 4.8, 4.7], "r²SCAN+rVV10": [-0.39, 0.0, 4.8, 4.8, 4.8], "optB88-vdW": [-0.47, 0.0, 4.8, 4.8, 4.8], "RPBE": [0.29, 0.29, -1.7, -1.0, -0.4]}, {"step": "SiHCl3* → SiCl3* + H*", "times": "6", "rev-vdW-DF2": [-1.28, 0.14, 10.7, 10.9, 11.1], "r²SCAN+rVV10": [-1.43, 0.2, 10.1, 10.4, 10.6], "optB88-vdW": [-1.21, 0.2, 10.0, 10.4, 10.6], "RPBE": [-0.96, 0.38, 8.1, 8.8, 9.3], "bonds_at_the_saddle": "Si–H 1.60 Å", "log10_prefactor": 12.2}, {"step": "SiCl3* → SiCl2* + Cl*", "times": "2", "rev-vdW-DF2": [-0.67, 0.3, 9.2, 9.7, 10.1], "r²SCAN+rVV10": [-0.72, 0.5, 7.1, 8.0, 8.6], "optB88-vdW": [-0.58, 0.37, 8.4, 9.1, 9.6], "RPBE": [-0.63, 0.5, 7.1, 8.0, 8.6], "bonds_at_the_saddle": "Cl–Si 2.75 Å", "log10_prefactor": 12.4}, {"step": "SiCl2* → SiCl* + Cl*", "times": "2", "rev-vdW-DF2": [-0.87, 0.21, 10.0, 10.4, 10.7], "r²SCAN+rVV10": [-0.89, 0.34, 8.7, 9.3, 9.8], "optB88-vdW": [-0.77, 0.26, 9.5, 10.0, 10.3], "RPBE": [-0.78, 0.3, 9.1, 9.6, 10.0], "bonds_at_the_saddle": "Si–Cl 2.30 Å", "log10_prefactor": 12.3}, {"step": "SiCl* → Cl* + Si*", "times": "2", "rev-vdW-DF2": [-0.39, 0.64, 5.8, 7.0, 7.8], "r²SCAN+rVV10": [-0.43, 0.83, 3.8, 5.3, 6.4], "optB88-vdW": [-0.43, 0.59, 6.3, 7.4, 8.2], "RPBE": [-0.15, 0.93, 2.7, 4.4, 5.6], "bonds_at_the_saddle": "Si–Cl 2.58 Å", "log10_prefactor": 12.6}, {"step": "SiCl3* + Cl* → SiCl4*", "times": "4", "note": "Its top is the highest of several saddles.", "rev-vdW-DF2": [1.69, 1.98, -8.5, -4.8, -2.2], "r²SCAN+rVV10": [1.77, 2.13, -10.1, -6.1, -3.3], "optB88-vdW": [1.61, 1.94, -8.0, -4.4, -1.9], "RPBE": [1.07, 1.8, -6.5, -3.2, -0.8], "bonds_at_the_saddle": "Si–Cl 2.12 Å", "log10_prefactor": 12.6}, {"step": "SiCl4* → SiCl4(g)", "times": "4", "rev-vdW-DF2": [0.36, 0.36, 12.4, 12.9, 13.1], "r²SCAN+rVV10": [0.38, 0.38, 12.3, 12.8, 13.1], "optB88-vdW": [0.47, 0.47, 11.2, 11.9, 12.4], "RPBE": [-0.21, 0.0, 13.0, 13.1, 13.1], "log10_prefactor": 16.1}, {"step": "ZrSi(s) + Si* → ZrSi2(s)", "times": "2", "reaction_energy_eV": {"rev-vdW-DF2": 0.1, "r²SCAN+rVV10": 0.19, "optB88-vdW": 0.13, "RPBE": 0.17}}, {"step": "Cl* + H* → HCl*", "times": "6", "rev-vdW-DF2": [2.0, 2.05, -7.4, -3.5, -0.8], "r²SCAN+rVV10": [2.19, 2.24, -9.5, -5.3, -2.3], "optB88-vdW": [1.99, 2.03, -7.3, -3.4, -0.7], "RPBE": [1.85, 1.85, -5.8, -2.2, 0.3], "bonds_at_the_saddle": "Cl–H 1.30 Å", "log10_prefactor": 14.5}, {"step": "HCl* → HCl(g)", "times": "6", "rev-vdW-DF2": [0.23, 0.23, 12.6, 12.9, 13.1], "r²SCAN+rVV10": [0.24, 0.24, 12.5, 12.8, 13.0], "optB88-vdW": [0.25, 0.25, 12.5, 12.8, 13.0], "RPBE": [-0.18, 0.0, 13.0, 13.1, 13.1], "log10_prefactor": 15.0}]}]}, "competing_reactions": {"fastest_steps_of_each_reactant_and_ligand": {"ZrCl4*": [{"step": "ZrCl4* → ZrCl3* + Cl*", "values": "as above"}, {"step": "ZrCl4* + Si* → ZrCl3* + SiCl*", "rev-vdW-DF2": [-0.28, 0.65, 5.7, 6.9, 7.8], "r²SCAN+rVV10": [-0.37, 0.71, 5.1, 6.4, 7.3], "optB88-vdW": [-0.19, 0.7, 5.2, 6.5, 7.4], "RPBE": [-0.59, 0.57, 6.5, 7.6, 8.3], "bonds_at_the_saddle": "Zr–Cl 2.66 Å, Cl–Si 2.55 Å", "log10_prefactor": 12.6}, {"step": "ZrCl4* → ZrCl4(g)", "rev-vdW-DF2": [1.64, 1.64, 0.9, 3.8, 5.8], "r²SCAN+rVV10": [1.64, 1.64, 1.0, 3.8, 5.8], "optB88-vdW": [1.61, 1.61, 1.2, 4.0, 6.0], "RPBE": [-0.02, 0.0, 13.0, 13.1, 13.1], "log10_prefactor": 18.2}], "SiHCl3*": [{"step": "SiHCl3* → SiHCl3(g)", "rev-vdW-DF2": [0.39, 0.39, 12.3, 12.9, 13.1], "r²SCAN+rVV10": [0.39, 0.39, 12.2, 12.8, 13.1], "optB88-vdW": [0.47, 0.47, 11.4, 12.1, 12.6], "RPBE": [-0.29, 0.0, 13.0, 13.1, 13.1], "log10_prefactor": 16.2}, {"step": "SiHCl3* → SiCl3* + H*", "values": "as above"}, {"step": "SiHCl3* → SiHCl2* + Cl*", "rev-vdW-DF2": [-1.59, 0.3, 9.0, 9.5, 9.9], "r²SCAN+rVV10": [-1.7, 0.34, 8.5, 9.1, 9.6], "optB88-vdW": [-1.49, 0.35, 8.4, 9.1, 9.5], "RPBE": [-1.22, 0.54, 6.4, 7.4, 8.1], "bonds_at_the_saddle": "Si–Cl 2.09 Å", "log10_prefactor": 12.1}], "H2*": [{"step": "H2* → H2(g)", "rev-vdW-DF2": [0.14, 0.14, 13.0, 13.1, 13.1], "r²SCAN+rVV10": [0.17, 0.17, 13.0, 13.1, 13.1], "optB88-vdW": [0.11, 0.11, 13.0, 13.1, 13.1], "RPBE": [-0.06, 0.0, 13.0, 13.1, 13.1], "log10_prefactor": 14.3}, {"step": "H2* → 2 H*", "rev-vdW-DF2": [-0.97, 0.32, 10.5, 10.9, 11.2], "r²SCAN+rVV10": [-1.15, 0.31, 10.7, 11.1, 11.3], "optB88-vdW": [-0.96, 0.37, 10.1, 10.5, 10.9], "RPBE": [-0.93, 0.36, 10.1, 10.6, 10.9], "bonds_at_the_saddle": "H–H 1.20 Å", "log10_prefactor": 13.8}, {"step": "H2* + Cl* → HCl* + H*", "rev-vdW-DF2": [1.03, 1.34, -0.4, 2.0, 3.7], "r²SCAN+rVV10": [1.04, 1.4, -1.1, 1.4, 3.2], "optB88-vdW": [1.02, 1.33, -0.3, 2.1, 3.8], "RPBE": [0.92, 1.27, 0.3, 2.6, 4.2], "bonds_at_the_saddle": "H–H 0.87 Å, H–Cl 1.77 Å", "log10_prefactor": 13.8}]}, "the_precursor_alone": {"about": "One dose and purge of the precursor on the clean face at 400 °C, in rev-vdW-DF2's simulation.", "gases_given_off_less_taken_up_per_nm2": {"ZrCl4(g)": -0.57}, "left_on_each_nm2": {"Si*": 4.4, "Cl*": 2.3}, "one_of_its_routes": "ZrSi2(s) + ZrCl4(g) → 2 ZrSi(s) + 4 Cl*", "steps": [{"step": "ZrCl4(g) → ZrCl4*", "values": "as above"}, {"step": "ZrCl4* → ZrCl3* + Cl*", "values": "as above"}, {"step": "ZrCl3* → ZrCl2* + Cl*", "values": "as above"}, {"step": "ZrCl2* → ZrCl* + Cl*", "values": "as above"}, {"step": "ZrCl* → Zr* + Cl*", "values": "as above"}, {"step": "Zr* → Zr(s)", "values": "as above"}, {"step": "ZrSi2(s) → ZrSi(s) + Si*", "times": "2", "values": "as above"}, {"step": "1/2 Zr(s) + Si* → 1/2 ZrSi2(s)", "times": "2", "reaction_energy_eV": {"rev-vdW-DF2": -0.78, "r²SCAN+rVV10": -0.8, "optB88-vdW": -0.73, "RPBE": -0.72}}]}, "by_thermodynamics": {"about": "Each reactant's most favourable overall reaction by itself or with the film, whatever its rate, among the calculated solids and this network's gases, by rev-vdW-DF2's free energy at 300 °C.", "ZrCl4": "none", "SiHCl3": {"reaction": "3/4 ZrSi2(s) + SiHCl3(g) → 5/2 Si(s) + 3/4 ZrCl4(g) + 1/2 H2(g)", "electronic energy, and free energy at 200, 300 and 400 °C with each gas at 1 bar, in eV": {"rev-vdW-DF2": [-0.47, -0.63, -0.66, -0.7], "r²SCAN+rVV10": [-0.46, -0.63, -0.66, -0.69], "optB88-vdW": [-0.73, -0.9, -0.93, -0.96], "RPBE": [-0.57, -0.73, -0.76, -0.8]}, "agreement": "The functionals agree on the sign at 300 °C, where they differ by up to 0.27 eV, or 36% of its mean size."}, "H2": "none"}, "decomposition_in_the_gas": {"method": "Single points in Gaussian bases in our DFT code, on PBE0-D3(BJ) structures, for the single steps that a search with the learned potential OrbMol-v2 found likeliest. Saddles have transition-state theory's rates, and bonds that break without one a ceiling, from rejoining at every collision. The rates are for 10 Pa of the vapour in 100 Pa of N2, and are forward ones alone, so less is lost where the products rejoin. Surfaces, chains and routes of several steps aren't counted, and can be far faster. Against 5 measured rates of silanes' and aluminium alkyls' eliminations at high pressure, the rates were off by a mean factor of 18.1 in ωB97M-V, 19.8 in PBE0-D3(BJ) and 86.0 in r²SCAN-D4. As free-energy barriers, in ωB97M-V, 8 differences between them of over 0.2 eV (0.68 on average) were 29% off, and 100% had the right sign. So ωB97M-V missed our pass mark (tenfold, with differences under 50% off and 85% right in sign). No transition metal's rate was checked, nor the slowing at low pressure. These rates aren't in the simulation.", "ZrCl4": {"fastest_at_400_°C": "ZrCl4 → ZrCl3 + Cl", "log10 of a ceiling on the calculated channels' forward rate per second at 200, 300 and 400 °C": {"ωB97M-V": [-35.0, -26.0, -19.9], "PBE0-D3(BJ)": [-35.0, -26.1, -19.9], "r²SCAN-D4": [-35.9, -26.8, -20.5], "ωB97M(2)": [-35.0, -26.0, -19.9], "CCSD(T)": [-34.6, -25.7, -19.7]}}, "SiHCl3": {"fastest_at_400_°C": "SiHCl3 → SiCl2 + HCl", "log10 of the calculated channels' forward rate per second at 200, 300 and 400 °C": {"ωB97M-V": [-18.0, -12.5, -8.6], "PBE0-D3(BJ)": [-16.2, -11.0, -7.4], "r²SCAN-D4": [-15.6, -10.5, -7.0], "ωB97M(2)": [-18.8, -13.1, -9.2], "CCSD(T)": [-18.4, -12.8, -8.9]}}, "H2": {"fastest_at_400_°C": "H2 → 2 H", "log10 of a ceiling on the calculated channels' forward rate per second at 200, 300 and 400 °C": {"ωB97M-V": [-39.8, -31.6, -25.8], "PBE0-D3(BJ)": [-38.0, -30.1, -24.5], "r²SCAN-D4": [-39.4, -31.3, -25.6], "ωB97M(2)": [-39.8, -31.6, -25.8], "CCSD(T)": [-40.2, -31.9, -26.1]}}}}, "simulated_growth": {"about": "Simulated every 25 °C. Growth is the metal's atoms a nm² in the last cycle, and counts from 0.15. It's unlimited, as in chemical vapour deposition, if it's over 30 or if a dose of the precursor by itself still deposits over a quarter as much after 200 to 1,900 s of it, on the shared steps, which lack any traps or routes that this cycle's add. That deposit may then still be changing, by tenfold or more. What one reactant deposits otherwise is named at about that share, and etching is a net loss of the metal. Such rates assume an endless supply of gas. Self-limited growth needn't be saturated, since the cycle may clear the residues that stop a reactant by itself. A window is where growth is self-limited, the metal's share of the deposit is within 9 at.% of the film's, the precursor doesn't go on depositing with its residues, and no foreign solid is named. One is named only if it's favoured at the end of every dose (in unlimited growth, of the precursor's), among the elements and the incomplete set of compounds, nearly all binary, that were calculated. The face also has to hold over one atom a nm² of each of its foreign elements, even if only in whole ligands, so a solid may be favoured within a window too. Of several, the one that gains most for each of its atoms is named, though another may be more stable. All four functionals put every checked deposition from a halide, a carbonyl or RuO4 too far uphill, by about half of its enthalpy's mean size, so a lack of growth, or etching, may be false even where they agree.", "doubt": "In rev-vdW-DF2 at 300 to 400 °C a dose converts or removes nearly all of the main solid in the one layer within reach, so with a deeper reach it might go on. Near or below the simulated amounts of Cl*, DFT's layers rebuild the face or react, so their saturation is unsure, and a real face may go on reacting.", "rev-vdW-DF2": {"outcomes": {"50 to 200 °C": "no growth of ZrSi2, with solid ZrCl3 favoured", "225 to 275 °C": "etching, with solid ZrCl3 favoured", "300 to 425 °C": "etching; a dose converts or removes nearly all of the main solid within reach, so the amounts may depend on that assumed depth", "450 to 625 °C": "etching", "650 °C": "etching; a dose converts or removes nearly all of the main solid within reach, so the amounts may depend on that assumed depth"}, "°C": [100, 150, 200, 250, 300, 350, 400], "Zr in a cycle": [0, 0, -0.062, -0.67, -3.1, -5.0, -5.0], "Si in a cycle": [0, -0.011, -0.12, -1.3, -6.2, -10, -10], "Zr from the precursor alone": [0, 0, 0, 0.028, 0, 0, 0], "still_changing_in_the_last_cycle": "150 to 175 °C", "at_200_°C_where_the_cycles_give_no_growth": {"left_on_each_nm2": {"Cl*": 8.4, "SiCl3*": 2.1, "SiCl2*": 1.2, "H*": 0.6}}}, "r²SCAN+rVV10": {"outcomes": {"50 °C": "no growth of ZrSi2", "75 to 325 °C": "no growth of ZrSi2, with solid ZrCl3 favoured", "350 °C": "etching, with solid ZrCl3 favoured", "375 to 500 °C": "etching", "525 to 650 °C": "no growth of ZrSi2"}, "°C": [100, 150, 200, 250, 300, 350, 400], "Zr in a cycle": [0, 0, 0, 0, -0.035, -0.23, -0.76], "Si in a cycle": [0.0077, 0, 0, -0.011, -0.07, -0.45, -1.5], "Zr from the precursor alone": [0, 0, 0, 0, 0.025, 0, 0], "still_changing_in_the_last_cycle": "150 °C", "where_the_film_loses_almost_only_Si,_which_can't_last": "250 to 275 °C", "at_325_°C_where_the_cycles_give_no_growth": {"left_on_each_nm2": {"Cl*": 4.2, "SiCl*": 2.2, "SiCl2*": 0.84, "Si*": 0.72}}}, "optB88-vdW": {"outcomes": {"50 to 200 °C": "no growth of ZrSi2, with solid ZrCl3 favoured", "225 to 275 °C": "etching, with solid ZrCl3 favoured", "300 to 400 °C": "etching; a dose converts or removes nearly all of the main solid within reach, so the amounts may depend on that assumed depth", "425 to 550 °C": "no growth of ZrSi2", "575 to 600 °C": "etching", "625 to 650 °C": "etching; a dose converts or removes nearly all of the main solid within reach, so the amounts may depend on that assumed depth"}, "°C": [100, 150, 200, 250, 300, 350, 400], "Zr in a cycle": [0, 0, -0.083, -0.86, -3.9, -5.0, -5.0], "Si in a cycle": [0, -0.0093, -0.17, -1.7, -7.7, -10, -10], "Zr from the precursor alone": [0, 0, 0, 0.025, 0.02, 0, 0], "still_changing_in_the_last_cycle": "150 °C", "at_200_°C_where_the_cycles_give_no_growth": {"left_on_each_nm2": {"Cl*": 8.4, "SiCl3*": 2.4, "H*": 0.85, "SiCl2*": 0.8}}}, "RPBE": {"outcomes": {"50 to 600 °C": "no growth of ZrSi2", "625 to 650 °C": "etching"}, "°C": [100, 150, 200, 250, 300, 350, 400], "Zr in a cycle": [0, 0, 0, 0, 0, 0, 0], "Si in a cycle": [0, 0, 0, 0, 0, 0, 0], "Zr from the precursor alone": [0, 0, 0, 0, 0, 0, 0], "at_400_°C_where_the_cycles_give_no_growth": {"left_on_each_nm2": {"Si*": 6.5}, "most_limiting_step": "SiCl2* → SiCl2(g), in the dose and purge of ZrCl4. Its barrier on the bare face is 1.68 eV. Made ten times faster both ways, it raises the growth a few cycles later from 0.00042 to 0.0016, the most of 13 tried that pile up no residue. Over the last 20 of 200 more cycles the mean growth is 0.00098 with that haste, and 0.00038 without."}}, "rev-vdW-DF2, if every adsorbate crowds every other": {"50 to 575 °C": "no growth of ZrSi2", "600 to 625 °C": "etching", "650 °C": "etching; a dose converts or removes nearly all of the main solid within reach, so the amounts may depend on that assumed depth"}, "rev-vdW-DF2, if a metal atom can join or leave the film with one halogen, as at a kink": {"50 to 200 °C": "no growth of ZrSi2, with solid ZrCl3 favoured", "225 to 250 °C": "etching, with solid ZrCl3 favoured", "275 °C": "etching", "300 °C": "etching; a dose converts or removes nearly all of the main solid within reach, so the amounts may depend on that assumed depth", "325 to 375 °C": "etching", "400 to 525 °C": "no growth of ZrSi2", "550 to 625 °C": "etching", "650 °C": "etching; a dose converts or removes nearly all of the main solid within reach, so the amounts may depend on that assumed depth"}}, "one_simulated_cycle": {"about": "Cycle 3 of rev-vdW-DF2's simulation at 400 °C, on each nm². Only the largest amounts are given.", "doses": [{"dose": "ZrCl4", "gases_given_off_less_taken_up": {"ZrCl4(g)": 0.086}, "left_after_its_purge": {"Si*": 5.1, "Cl*": 2.3}, "change_in_solids": {"ZrSi2(s)": -5.0, "ZrSi(s)": 4.8}}, {"dose": "SiHCl3", "gases_given_off_less_taken_up": {"SiHCl3(g)": -380, "SiCl2(g)": 240, "H2(g)": 170, "SiCl4(g)": 150, "HCl(g)": 33, "ZrCl4(g)": 4.9}, "left_after_its_purge": {"Cl*": 6.6}, "change_in_solids": {"ZrSi(s)": -4.8, "ZrSi2(s)": -0.046}}, {"dose": "H2", "gases_given_off_less_taken_up": {"HCl(g)": 4.0, "H2(g)": -2.0}, "left_after_its_purge": {"Cl*": 2.7}, "change_in_solids": {}}]}, "simulated_window_up_to_400_°C": {"rev-vdW-DF2": "none", "r²SCAN+rVV10": "none", "optB88-vdW": "none", "RPBE": "none", "agreement": "No functional has one.", "rev-vdW-DF2, if every adsorbate crowds every other": "none", "rev-vdW-DF2, if a metal atom can join or leave the film with one halogen, as at a kink": "none"}}